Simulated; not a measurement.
{"formula": "ZnAlSbTe", "space_group": "R3m", "property": "relaxed structure and formation energy", "method": {"name": "r²SCAN+rVV10", "program": "dft", "known_error": "On compounds with a large volume per atom in our tests, it missed measured formation enthalpies by 0.06 eV per atom and volumes by 1.7% on average. Its competing phases and elements may have used any of our builds. Put on one zero, their energies agreed within 0.13 meV per atom in nine of ten, but about one magnetic run in fifty ended in another state."}, "notes": ["A learned potential took the relaxation's first steps, and DFT finished it. No distortion of lower symmetry was looked for, except any that an order of spins or orbitals brings, so the crystal may be unstable against one.", "The values with spin–orbit coupling rest on a further run, with no atom moved. All the others leave it out.", "The hull is built from a list of measured and predicted phases of these elements, in the same method. Most of those were relaxed by a learned potential and then loosely by DFT, which in a few left the potential's cell as it was.", "The formation energy is relative to hcp Zn, fcc Al, rhombohedral Sb and trigonal Te.", "Our list of phases has no other structure of this formula, so none was compared.", "The gap in r²SCAN+rVV10 is typically 20 to 30% too narrow, by our tests.", "With spin–orbit coupling a gap in r²SCAN+rVV10 is usually too narrow, so it needn't be nearer the real one than the gap without."], "structure": {"cell": {"a": 4.33, "c": 21.197}, "sites": [["Zn", "3a", 0, 0, 0], ["Al", "3a", 0, 0, 0.4969], ["Sb", "3a", 0, 0, 0.1229], ["Te", "3a", 0, 0, 0.6225]], "relaxed_in": "r²SCAN+rVV10", "before_relaxation": {"source": "a calculated one from the Alexandria database", "space_group": "R3m", "cell": {"a": 4.391, "c": 21.495}, "sites": [["Zn", "3a", 0, 0, 0], ["Al", "3a", 0, 0, 0.497], ["Sb", "3a", 0, 0, 0.1231], ["Te", "3a", 0, 0, 0.6222]]}}, "values": {"formation_energy_eV_per_atom": -0.377, "energy_above_hull_meV_per_atom": 9, "cohesive_energy_eV_per_atom": 3.06, "band_gap_eV": 1.63, "gap_is_direct": true, "least_direct_gap_eV": 1.63, "density_g_per_cm3": 4.95, "volume_Å3_per_atom": 28.68, "magnetic_order": "none", "formation_energy_with_spin_orbit_eV_per_atom": -0.371, "band_gap_with_spin_orbit_eV": 1.41, "least_direct_gap_with_spin_orbit_eV": 1.41, "dimensions_of_bonding": 3, "is_polar": true, "nearest_neighbours_Å": {"Zn–Sb": 2.6, "Al–Sb": 2.64, "Al–Te": 2.66}, "neighbours": {"Zn": "1 Sb at 2.60 Å and 3 Te at 2.67 Å [ZnSbTe₃ tetrahedron]", "Al": "3 Sb at 2.64 Å and 1 Te at 2.66 Å [AlSb₃Te tetrahedron]", "Sb": "1 Zn at 2.60 Å and 3 Al at 2.64 Å", "Te": "1 Al at 2.66 Å and 3 Zn at 2.67 Å [TeAlZn₃ tetrahedron]"}, "lowest_mixture_of_other_formulas": [{"formula": "AlSb", "space_group": "F-43m", "share_of_atoms": 0.5, "formation_energy_eV_per_atom": -0.238, "structure_is_from": "the Materials Project"}, {"formula": "ZnTe", "space_group": "F-43m", "share_of_atoms": 0.5, "formation_energy_eV_per_atom": -0.534, "structure_is_from": "the Materials Project"}], "energy_above_that_mixture_meV_per_atom": 9}, "notes_on_the_results": {"notes": ["Through its 3 Te, Zn shares corners with 6 Zn (Zn–Te–Zn 108°). That count leaves out Al and Sb.", "No moments survive from a start with parallel spins.", "The band gap is direct, at Γ."]}, "run_times": {"relaxation_and_ground_state": ["The learned potential PET-MAD, first guess at the structure, which DFT may not use (4 atoms): 9 s on 4 vCPUs (Intel Xeon).", "r²SCAN+rVV10 single point, 3 runs (4 atoms): from 4 s (64 k-points) to 12 s (392 k-points) on 4 vCPUs (Intel Xeon), summing to 26 s.", "r²SCAN+rVV10 relaxation (4 atoms, 108 k-points, 6 steps): 8 s on 4 vCPUs (Intel Xeon 6975P-C).", "r²SCAN+rVV10 single point with band energies, 2 runs (4 atoms, 108 k-points): 5 s (bands at 9 k-points) and 7 s (bands at 68 k-points) on 4 vCPUs.", "r²SCAN+rVV10+SOC single point with band energies, 2 runs (4 atoms, 64 k-points): 6 s (bands at 9 k-points) and 9 s (with a search for the band edges over many further k-points) on 4 vCPUs (Intel Xeon 6975P-C).", "Together these used 4.7 vCPU-minutes."]}}